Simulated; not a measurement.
{"formula": "Ta3Mn3N", "space_group": "I4_1md", "property": "plasma frequency and Fermi velocity", "method": {"name": "r²SCAN", "program": "The DFT code and BoltzTraP2 26.3.1", "known_error": "In our tests on 28 metals, its plasma frequencies missed the measured ones by 13% in the median and were mostly too high, most of all in the magnets Fe and FeSn, at 1.7 and 2.6 times the measured."}, "notes": ["BoltzTraP2 interpolated the bands from 150 irreducible k-points. The sums over the Fermi surface are at 300 K, without spin–orbit coupling. The plasma frequency is Drude's, unscreened. All electrons are taken to have one mean free path λ, which isn't calculated. Correlations that make electrons heavier are left out.", "These are the figures of the magnetic order that is given, and can change much with that order.", "The remaining notes are on the crystal's structure and ground state.", "r²SCAN can give a metal moments that are too large, or that the real one lacks, and can choose the wrong order.", "r²SCAN's large moments on Mn made several metals' volumes over 5% too large in our tests."], "caution": "The crystal's structure or ground state is in some doubt; see the notes after the results.", "values": {"plasma_frequency_eV": 1.34, "rms_fermi_velocity_1e5_m_per_s": 1.57, "resistivity_times_mean_free_path_1e-16_ohm_m2": 46.2, "lowest_plasma_frequency_eV": 0.92, "highest_plasma_frequency_eV": 1.51, "resistivity_times_mean_free_path_along_best_axis_1e-16_ohm_m2": 37.1, "resistivity_times_mean_free_path_along_worst_axis_1e-16_ohm_m2": 90.7, "spin_polarisation_of_current_percent": 53}, "structure": {"cell": {"a": 8.16, "c": 11.522}, "sites": [["Ta", "4a", 0, 0, 0], ["Ta", "4a", 0, 0, 0.3806], ["Ta", "16c", 0.1865, 0.1898, 0.1803], ["Mn", "8b", 0, 0.1686, 0.5961], ["Mn", "8b", 0, 0.2385, 0.813], ["Mn", "8b", 0, 0.3405, 0.0068], ["N", "8b", 0, 0.247, 0.3077]], "relaxed_in": "r²SCAN", "starting_structure": "a calculated one from the Materials Cloud three-dimensional crystals database, as copied in the data set Massive Atomic Diversity"}, "ground_state": {"method": "r²SCAN", "program": "dft", "energy_above_hull_meV_per_atom": 0, "magnetic_order": "ferrimagnetic", "kind_of_order_is_decided_in_this_method": false}, "notes_on_the_results": {"notes": ["The plasma frequency is 1.51 eV in the ab plane and 0.92 along c, with a root mean square of 1.34.", "The resistivity times λ is 37.1 × 10⁻¹⁶ Ω m² in the ab plane and 90.7 along c, with a harmonic mean of 46.2.", "The mean plasma frequency is 1.18 eV for the majority spin and 0.65 eV for the minority spin, which add in squares. In these sums the two spins have 0.22 and 0.16 states per eV and atom, with root-mean-square velocities of 1.81 and 1.17 × 10⁵ m/s. With one relaxation time, the current's spin polarisation is 53%, in favour of the majority spin.", "The remaining notes are on the crystal's structure and ground state.", "The crystal's relaxation began in space group Fd-3m with 28 atoms in the primitive cell, and didn't keep that symmetry.", "The magnetic order is undecided, since the runs disagree on how the lowest states rank."]}, "run_times": {"this_property": ["r²SCAN single point with band energies, 7 runs (28 atoms, 6×6×6 k-mesh, spin-polarised): from 78 s (bands at 27 k-points) to 3.7 min (bands at 150 k-points) on 16 vCPUs (AMD EPYC), summing to 19 min.", "BoltzTraP2, band interpolation and Boltzmann transport, 3 runs (28 atoms, 25 bands): from 4 s (27 irreducible k-points) to 5 s (150 irreducible k-points) on 4 vCPUs (Intel Xeon), summing to 14 s.", "Together these used 5.1 vCPU-hours."]}}